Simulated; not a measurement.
{"film": "amorphous SiO₂ of low density", "gas": "Kr", "method": "Plane-wave PAW DFT in VASP 6.6.1, at Γ, in fixed periodic cells with one neutral molecule or atom of the gas. The learned potential PET-MAD-S 1.6, with D3, proposed the sites and paths, and chose the optimiser's steps. Any structure here was then relaxed on r²SCAN+rVV10's own forces, with a cutoff of 400 eV and VASP's standard PAW datasets for most non-metals. Those settings also gave the vibrations, and leave multiple bonds such as N₂'s about 1% too long. Energies are single points at those structures, with more accurate datasets and a cutoff of 600 eV, in r²SCAN+rVV10, rev-vdW-DF2, PBE0-D3(BJ) and r²SCAN. The last lacks long-range dispersion, and any of them may prefer another site or path than the first's. Spin is assumed to be absent. Energies have no zero-point or thermal term, unless they say so.", "cells": "The film is modelled by 5 periodic cells, with no surface, which were chosen from 12 for a low energy and a wide gap. Each was built from chosen groups, with no dangling bond, by Wooten, Winer and Weaire's bond switching on our own rough springs, at a chosen 1.8 g/cm³, so its chemistry is assumed, and a deposited film has more defects. The learned potential PET-MAD-S 1.6 then relaxed each, with or without a brief anneal, and kept whichever of 60 or more local disturbances lowered it, and r²SCAN+rVV10 relaxed it to zero stress. This case tried 5 of them, with their atoms relaxed again in VASP.", "check_against_measurements": "This case has no verdict of its own. r²SCAN+rVV10's medians, with zero-point energy, were compared with measurements by marks that were set beforehand. Plain, melt-quenched amorphous SiO₂ passes, against silica glass. For He, Ne, H₂, O₂, Ar and N₂ the barriers to diffusion are off by 0.11 eV (14%) on average, and the permeabilities, at 200 to 1,000 °C, by a factor of 5. With Kr too, the permeabilities' activation energies are off by 0.16 eV (19%). Ar's barriers are too high, and O₂'s and N₂'s too low. SiO₂ of ordinary density that was built by bond switching is too open: its permeabilities are about 30 times too high, and their activation energies just miss their mark of 25%. A looser set of four barriers to diffusion, whose real films may differ from these cells, is off by 44%, and misses its mark of 35%. He's in amorphous ZrSiO₄ is within 1%, and water's is too low by under 10% in SiO₂ and by about a quarter in porous SiCOH, but H₂'s in hydrogenated carbon is six times too high. Against membranes that probably have pores or defects, with no mark, the activation energies of He and H₂ in SiC:H are six to eight times too high, and in the most methylated SiCOH, He's is about 20% too high and CO₂'s a third of the measured one. So a deposited film may pass a gas far more easily than these cells do.", "known_errors": "These are of the barrier to permeation in r²SCAN+rVV10, with percentages of the values' mean size. A case's cells scatter by 0.42 eV (37%) on average, as a standard deviation, so a median of five is itself rough. In cells of 22 films, nearly all of light elements, eight k-points or single points in a second code (our DFT code) each moved it by under 0.01 eV (under 1%) on average. Relaxing at the final settings moved it by 0.02 eV (1%), mostly through one cell that fell by a fifth. In the learned potential, eight copies of the cell with one molecule lowered it by 0.04 eV (3%) on average, and by up to 0.12 eV, in the 20 that converged. A harder search from another seed gave the same value, to 0.03 eV, in 24 of 28 cells, a lower one in two, a higher one in one, and no path in one. ", "film_alone": {"atoms_in_a_cell": {"Si": 36, "O": 72}, "density_g_per_cm3": 1.95, "median_gap_at_Γ_eV": {"r²SCAN+rVV10": 6.31, "rev-vdW-DF2": 5.48, "PBE0-D3(BJ)": 8.24, "r²SCAN": 6.42}}, "definitions": "A cell's path is the lowest that was found on which the gas can go on without end, in any one direction, through the periodic film. A window is a narrow place between two voids, and a top is a maximum of the energy along a path. The barrier to permeation is the highest top's energy minus the free gas's, and is negative where the whole path lies below that. The barrier to diffusion is that top's energy minus the cell's lowest site's, for a gas that has come to equilibrium among the sites. The gas has to stay whole, with no new covalent bond, though it may bind to a metal's ion, and H₂O, NH₃, HF and H₂ to any cation. Nothing here includes pinholes, cracks, grain boundaries, pores wider than a cell or transport after a reaction, any of which can carry far more in a real film. The potential searched the windows, dropping any hop in which the gas reacts, and it alone shows that a path joins up. DFT converged those of its tops that could be the highest, and their rivals, and then relaxed to both sides of the highest. A ring is a loop of the film's bonds at that top. The gas is followed in straight lines from the top to the minima on both sides, and may cross the smallest ring well before or after the top, which counts only if that ring is still whole. A larger ring is also named if one was found around the gas at the top. A top's lowest vibration is taken for the one along the path, and is left out. The gas's vibrations are harmonic, with the film held. One whose force constant is negative or under 0.05 eV/Å² is listed as soft, and is raised to that wherever it's used. The film's strain energy is that of its atoms as they stand, with the gas taken away, minus the relaxed film's. Two of the film's atoms count as bonded up to 0.33 Å beyond their covalent radii's sum, but not a metal to a metal, Si or Ge, nor two cations that only share an edge. A bond is listed as broken or made only if their distance also changes by more than 0.5 Å.", "cells_with_a_value": 5, "median_barrier_to_permeation_eV": {"r²SCAN+rVV10": 0.12, "rev-vdW-DF2": 0.23, "PBE0-D3(BJ)": 0.14, "r²SCAN": 0.36}, "methods_with_dispersion_agree_on_that": {"on_the_sign": true, "spread_eV": 0.11, "as_a_percent_of_r²SCAN+rVV10's": 92}, "median_barrier_to_diffusion_eV": {"r²SCAN+rVV10": 0.45, "rev-vdW-DF2": 0.51, "PBE0-D3(BJ)": 0.47, "r²SCAN": 0.48}, "r²SCAN+rVV10's_medians_with_the_gas's_zero-point_energy_eV": {"permeation": 0.14, "diffusion": 0.46}, "rough_permeability": {"about": "By transition-state theory at each cell's highest top alone: (kT/h) × (q_top/q_gas) × exp(−E/kT) × L²/(3V) ÷ RT. E is the barrier to permeation with no zero-point energy, L the path's repeat and V the cell's volume. q_top is the partition function of the gas's vibrations there, less the lowest, and q_gas the free ideal gas's in a unit volume, both from the bottoms of their wells. Every method takes r²SCAN+rVV10's vibrations. For a dilute gas, the flux through a film is this times the difference in pressure, divided by the thickness. It leaves out other paths and tops, tunnelling, the film's own motion and any change in the film on heating. It's therefore uncertain by a power of ten at best, and by many where the barrier is high, the film is cold or the cells differ. At 25 °C the median cell's lowest site would be half full at about 1e5 Pa, above which the gas isn't dilute and this may not hold.", "median_log10_of_mol_per_m_s_Pa": {"25 °C": {"r²SCAN+rVV10": -16.5, "rev-vdW-DF2": -18.2, "PBE0-D3(BJ)": -16.7, "r²SCAN": -20.4}, "200 °C": {"r²SCAN+rVV10": -15.6, "rev-vdW-DF2": -16.7, "PBE0-D3(BJ)": -15.7, "r²SCAN": -18.1}, "400 °C": {"r²SCAN+rVV10": -15.1, "rev-vdW-DF2": -15.8, "PBE0-D3(BJ)": -15.2, "r²SCAN": -16.9}, "900 °C": {"r²SCAN+rVV10": -14.6, "rev-vdW-DF2": -14.9, "PBE0-D3(BJ)": -14.6, "r²SCAN": -15.6}}, "r²SCAN+rVV10's_in_each_cell": {"25 °C": [-16.5, -14.5, -17.3, -31.5, -15.4], "200 °C": [-15.6, -14.3, -16.0, -25.2, -14.8], "400 °C": [-15.1, -14.1, -15.4, -21.9, -14.5], "900 °C": [-14.6, -14.0, -14.6, -18.6, -14.2]}}, "by_cell": {"cell 1": {"search": "The potential tried 69 windows and relaxed 7 hops among 18 sites, in 5,437 force calls. The path repeats after 12.0 Å. DFT was run at 1 of its 4 tops, and at 0 of rival paths.", "highest_top": {"energy_above_the_free_gas_eV": {"r²SCAN+rVV10": 0.12, "rev-vdW-DF2": 0.23, "PBE0-D3(BJ)": 0.14, "r²SCAN": 0.36}, "r²SCAN+rVV10": {"it_is": "a converged saddle", "zero-point_energy_above_the_free_gas's_eV": 0.01, "gas's_wavenumbers_per_cm": [70, 120], "nearest_contacts_Å": "Kr···O 2.95, Kr···O 3.02, Kr···O 3.12, Kr···O 3.12, Kr···O 3.19, Kr···O 3.44", "gas's_Bader_charge": 0.01, "from_its_centre_to_the_untouched_film's_nearest_atom_Å": 2.72, "film's_largest_move_Å": "O 0.23", "film's_strain_energy_eV": 0.11, "film's_bonds_changed": "none", "film's_atoms_within_4_Å_of_that_centre": "O -2.58 1.16 -0.81; O 1.83 -1.45 -1.91; O 2.23 -2.10 0.60; O 1.83 -0.29 2.51; O -1.82 2.14 1.51; O 0.52 1.95 2.79; Si -3.08 1.69 0.62; O 0.49 0.03 -3.57; Si 2.88 -1.28 1.82; Si 2.77 -2.28 -0.92; Si -3.22 0.26 -1.99; O -2.13 0.36 -3.16; Si -1.07 2.22 2.93; Si 1.90 -0.70 -3.32; Si 1.48 0.88 3.55; O -3.74 0.34 1.23"}}, "barrier_to_diffusion_eV": {"r²SCAN+rVV10": 0.45, "rev-vdW-DF2": 0.53, "PBE0-D3(BJ)": 0.47, "r²SCAN": 0.48}, "the_step_across_that_top_in_r²SCAN+rVV10": {"gas's_move_Å": 5.4, "film's_largest_move_Å": 0.1, "smallest_ring_found_that_the_gas_passes_through": "Si₈O₈", "top_above_the_minima_on_its_two_sides,_at_the_relaxations'_settings_eV": [0.43, 0.45]}}, "cell 2": {"search": "The potential tried 71 windows and relaxed 6 hops among 22 sites, in 4,667 force calls. The path repeats after 12.5 Å. DFT was run at 1 of its 4 tops, and at 0 of rival paths.", "highest_top": {"energy_above_the_free_gas_eV": {"r²SCAN+rVV10": 0.02, "rev-vdW-DF2": 0.09, "PBE0-D3(BJ)": 0.02, "r²SCAN": 0.24}, "r²SCAN+rVV10": {"it_is": "a converged saddle", "zero-point_energy_above_the_free_gas's_eV": 0.01, "gas's_wavenumbers_per_cm": [60, 110], "nearest_contacts_Å": "Kr···O 3.01, Kr···O 3.01, Kr···O 3.16, Kr···O 3.17, Kr···O 3.33, Kr···O 3.46", "gas's_Bader_charge": 0.01, "from_its_centre_to_the_untouched_film's_nearest_atom_Å": 2.87, "film's_largest_move_Å": "O 0.15", "film's_strain_energy_eV": 0.06, "film's_bonds_changed": "none", "film's_atoms_within_4_Å_of_that_centre": "O -1.12 -2.65 -0.89; O -1.20 2.69 0.62; O 2.74 1.40 0.73; O 1.53 -2.76 -0.20; O 1.13 3.09 -0.51; O -2.50 1.06 2.14; Si 0.15 -3.55 -0.47; Si -0.32 3.71 -0.26; O -2.61 -1.25 -2.54; Si -2.57 2.52 1.42; Si 2.54 2.93 0.23"}}, "barrier_to_diffusion_eV": {"r²SCAN+rVV10": 0.3, "rev-vdW-DF2": 0.37, "PBE0-D3(BJ)": 0.32, "r²SCAN": 0.33}, "the_step_across_that_top_in_r²SCAN+rVV10": {"gas's_move_Å": 6.0, "film's_largest_move_Å": 0.1, "smallest_ring_found_that_the_gas_passes_through": "Si₁₀O₁₀", "top_above_the_minima_on_its_two_sides,_at_the_relaxations'_settings_eV": [0.26, 0.31]}}, "cell 3": {"search": "The potential tried 71 windows and relaxed 7 hops among 18 sites, in 6,083 force calls. The path repeats after 12.1 Å. DFT was run at 1 of its 4 tops, and at 0 of rival paths.", "highest_top": {"energy_above_the_free_gas_eV": {"r²SCAN+rVV10": 0.19, "rev-vdW-DF2": 0.26, "PBE0-D3(BJ)": 0.19, "r²SCAN": 0.41}, "r²SCAN+rVV10": {"it_is": "a converged saddle", "zero-point_energy_above_the_free_gas's_eV": 0.01, "gas's_wavenumbers_per_cm": [40, 130], "nearest_contacts_Å": "Kr···O 2.88, Kr···O 2.89, Kr···O 3.19, Kr···O 3.41, Kr···Si 3.43, Kr···O 3.46", "gas's_Bader_charge": 0.02, "from_its_centre_to_the_untouched_film's_nearest_atom_Å": 2.58, "film's_largest_move_Å": "O 0.32", "film's_strain_energy_eV": 0.17, "film's_bonds_changed": "none", "film's_atoms_within_4_Å_of_that_centre": "O 0.24 2.73 -0.89; O -0.88 -2.54 1.07; O 2.29 1.39 -1.73; O 1.71 -2.93 0.33; Si 0.17 -3.42 0.19; O -1.43 2.94 1.12; Si 1.79 2.87 -1.28; Si -2.27 -2.23 1.80; O -2.76 1.07 2.24; O -3.31 -1.55 0.79; Si -0.78 3.70 -0.13; O -0.25 -3.53 -1.39; O -2.03 -1.26 3.09"}}, "barrier_to_diffusion_eV": {"r²SCAN+rVV10": 0.47, "rev-vdW-DF2": 0.51, "PBE0-D3(BJ)": 0.48, "r²SCAN": 0.5}, "the_step_across_that_top_in_r²SCAN+rVV10": {"gas's_move_Å": 5.5, "film's_largest_move_Å": 0.0, "smallest_ring_found_that_the_gas_passes_through": "Si₉O₉", "top_above_the_minima_on_its_two_sides,_at_the_relaxations'_settings_eV": [0.45, 0.47]}}, "cell 4": {"search": "The potential tried 71 windows and relaxed 26 hops among 19 sites, in 15,685 force calls. The path repeats after 12.5 Å. DFT was run at 2 of its 4 tops, and at 3 of rival paths.", "highest_top": {"energy_above_the_free_gas_eV": {"r²SCAN+rVV10": 1.0, "rev-vdW-DF2": 1.07, "PBE0-D3(BJ)": 1.05, "r²SCAN": 1.28}, "r²SCAN+rVV10": {"it_is": "a converged saddle", "zero-point_energy_above_the_free_gas's_eV": 0.02, "gas's_wavenumbers_per_cm": [90, 170], "nearest_contacts_Å": "Kr···O 2.78, Kr···O 2.85, Kr···O 2.87, Kr···Si 2.99, Kr···O 3.03, Kr···O 3.03", "gas's_Bader_charge": 0.02, "from_its_centre_to_the_untouched_film's_nearest_atom_Å": 2.36, "film's_largest_move_Å": "O 0.49", "film's_strain_energy_eV": 0.52, "film's_bonds_changed": "none", "film's_atoms_within_4_Å_of_that_centre": "O 0.11 -2.36 -1.46; O 0.05 2.81 0.48; O -1.71 -2.17 0.77; Si 1.30 2.64 -0.55; O 0.43 1.43 2.64; O 1.07 2.00 -2.02; O 2.47 1.82 0.23; Si -1.13 -2.93 -0.56; O -1.25 -0.75 2.91; Si 0.38 2.95 2.06; Si -0.55 0.54 3.60; Si -2.09 -2.02 2.35; O 0.96 -0.88 -3.52; Si 0.62 -2.38 -2.99; O 1.17 -3.29 1.89"}}, "barrier_to_diffusion_eV": {"r²SCAN+rVV10": 1.25, "rev-vdW-DF2": 1.3, "PBE0-D3(BJ)": 1.33, "r²SCAN": 1.35}, "the_step_across_that_top_in_r²SCAN+rVV10": {"gas's_move_Å": 5.1, "film's_largest_move_Å": 0.8, "smallest_ring_found_that_the_gas_passes_through": "Si₈O₈", "top_above_the_minima_on_its_two_sides,_at_the_relaxations'_settings_eV": [0.67, 1.23]}}, "cell 5": {"search": "The potential tried 71 windows and relaxed 6 hops among 16 sites, in 5,367 force calls. The path repeats after 12.3 Å. DFT was run at 2 of its 5 tops, and at 0 of rival paths.", "highest_top": {"energy_above_the_free_gas_eV": {"r²SCAN+rVV10": 0.07, "rev-vdW-DF2": 0.1, "PBE0-D3(BJ)": 0.09, "r²SCAN": 0.29}, "r²SCAN+rVV10": {"it_is": "a converged saddle", "zero-point_energy_above_the_free_gas's_eV": 0.01, "gas's_wavenumbers_per_cm": [60, 110], "nearest_contacts_Å": "Kr···O 2.98, Kr···O 3.04, Kr···O 3.15, Kr···O 3.18, Kr···O 3.40, Kr···Si 3.45", "gas's_Bader_charge": 0.02, "from_its_centre_to_the_untouched_film's_nearest_atom_Å": 2.76, "film's_largest_move_Å": "O 0.24", "film's_strain_energy_eV": 0.11, "film's_bonds_changed": "none", "film's_atoms_within_4_Å_of_that_centre": "O 1.32 2.66 -0.18; O -1.63 -1.70 1.93; O 1.71 -0.31 -2.63; O -0.61 -3.11 -0.22; O -1.44 3.04 -0.46; Si -0.89 -3.04 1.37; Si 0.01 3.58 0.11; O 1.48 -2.83 -1.79; O 0.13 -1.00 3.68; O 0.56 -3.19 2.06; Si -1.44 -1.04 3.40; Si 2.67 2.61 -1.10"}}, "barrier_to_diffusion_eV": {"r²SCAN+rVV10": 0.33, "rev-vdW-DF2": 0.37, "PBE0-D3(BJ)": 0.38, "r²SCAN": 0.37}, "the_step_across_that_top_in_r²SCAN+rVV10": {"gas's_move_Å": 4.9, "film's_largest_move_Å": 0.1, "smallest_ring_found_that_the_gas_passes_through": "Si₉O₉", "top_above_the_minima_on_its_two_sides,_at_the_relaxations'_settings_eV": [0.32, 0.2]}}}, "run_times": ["r²SCAN+rVV10 relaxation and vibrations of the free gas, in VASP (1 atoms): 47 s on 16 vCPUs (AMD EPYC).", "single points in r²SCAN+rVV10, then rev-vdW-DF2, then r²SCAN, then PBE0-D3(BJ), in VASP, 16 runs (1 to 109 atoms): 177 to 2,190 s each on 16 vCPUs (AMD EPYC, Intel Xeon).", "r²SCAN+rVV10 relaxation of the film alone, in VASP, 6 runs (108 atoms): 182 to 556 s each on 16 vCPUs (AMD EPYC, Intel Xeon).", "the search for sites and paths with the learned potential PET-MAD-S 1.6, 5 runs (109 atoms): 669 to 2,967 s each on 16 vCPUs (AMD EPYC, Intel Xeon).", "r²SCAN+rVV10 relaxation of the gas at a site, in VASP, 20 runs (109 atoms): 171 to 926 s each on 16 vCPUs (AMD EPYC, Intel Xeon).", "r²SCAN+rVV10 search for the saddle at a top, in VASP, 10 runs (109 atoms): 329 to 1,496 s each on 16 vCPUs (AMD EPYC, Intel Xeon).", "r²SCAN+rVV10 relaxations from both sides of the highest top, in VASP, 5 runs (109 atoms): 1,211 to 3,687 s each on 16 vCPUs (AMD EPYC, Intel Xeon).", "single points in r²SCAN+rVV10, in VASP, 10 runs (108 atoms): 312 to 655 s each on 16 vCPUs (AMD EPYC, Intel Xeon).", "r²SCAN+rVV10 vibrations of the gas in the held film, in VASP, 10 runs (109 atoms): 445 to 670 s each on 16 vCPUs (AMD EPYC, Intel Xeon)."]}